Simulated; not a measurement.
{"formula": "Mg2SnSiAs4", "space_group": "I-4", "property": "phonon spectrum", "method": {"name": "harmonic phonons by finite displacements in r²SCAN+rVV10", "program": "The DFT code for the forces and phonopy 4.13 for the interpolation, with our own scripts for the force constants and sums", "known_error": "In our tests of r²SCAN on insulators without moments, the highest optical frequency at Γ, without any longitudinal shift, was typically 1.3% from the measured one (91 crystals) and the entropy at 298 K 1.2% (62), with nine in ten within about 6 and 4%, but one soft polar mode was 30% too low."}, "notes": ["The force constants are from frozen waves at 4 distinct wavevectors, on a superlattice that is at least 11 Å across.", "The LO–TO splitting is from Born charges and ε∞ found by perturbation theory with r²SCAN.", "The optical frequencies at Γ are without the shift of the longitudinal modes.", "The sums over the modes are given whether or not the crystal survives to each temperature, and leave out anharmonicity and thermal expansion.", "An instability between the calculated wavevectors could be missed, as could a weak one to a uniform strain.", "The Debye temperature is that of a Debye spectrum with the same mean frequency, and can lie far from the usual one, which rests on the sound waves.", "The dispersion's lines are in the reciprocal axes of the conventional cell, and run from Γ up to the wave that doubles the primitive cell. A point with * is interpolated, which is least sure for the lowest branches, and can make a real mode imaginary. At ζ = 0 the longitudinal modes have their shift for that direction.", "Wavevectors q are in the reciprocal axes of the conventional cell.", "The values leave out spin–orbit coupling.", "The remaining notes are on the crystal's structure and ground state.", "The gap in r²SCAN+rVV10 is typically 20 to 30% too narrow, by our tests."], "structure": {"cell": {"a": 5.979, "c": 11.294}, "sites": [["Mg", "2a", 0, 0, 0], ["Mg", "2c", 0, 0.5, 0.25], ["Sn", "2b", 0, 0, 0.5], ["Si", "2d", 0, 0.5, 0.75], ["As", "8g", 0.2297, 0.268, 0.8665]], "relaxed_in": "r²SCAN+rVV10", "starting_structure": "a calculated one from the Open Quantum Materials Database"}, "values": {"has_imaginary_modes": false, "highest_frequency_cm-1": 401, "optical_frequencies_at_gamma_cm-1": [73, 73, 94, 112, 112, 127, 169, 184, 213, 219, 219, 223, 268, 276, 276, 289, 289, 304, 374, 384, 384], "highest_longitudinal_frequency_at_gamma_cm-1": 397, "frequencies_at_zone_boundary_cm-1": {"q = (1/2, 0, 1/2)": [53, 65, 73, 80, 87, 100, 111, 127, 128, 144, 164, 195, 218, 225, 231, 252, 286, 286, 290, 294, 302, 366, 391, 396], "q = (1/2, 1/2, 0)": [53, 54, 55, 64, 74, 79, 102, 105, 154, 165, 193, 194, 221, 226, 231, 269, 279, 281, 290, 292, 303, 377, 386, 401], "q = (0, 0, 1)": [60, 60, 66, 66, 70, 87, 87, 98, 118, 135, 201, 206, 225, 225, 234, 269, 279, 279, 294, 294, 307, 386, 397, 397]}, "dispersion_cm-1": {"(ζ, 0, 0)": {"ζ = 0": [0, 0, 0, 73, 73, 94, 112, 113, 127, 169, 184, 213, 219, 221, 223, 268, 276, 279, 289, 304, 304, 374, 384, 397], "ζ = 1/4*": [36, 41, 58, 78, 82, 88, 109, 113, 128, 160, 180, 203, 220, 223, 225, 258, 282, 284, 290, 298, 304, 369, 386, 397], "ζ = 1/2*": [60, 63, 66, 76, 91, 104, 105, 122, 132, 144, 168, 191, 219, 227, 230, 252, 286, 287, 291, 294, 302, 367, 391, 396], "ζ = 3/4*": [63, 64, 71, 74, 80, 88, 93, 108, 127, 142, 184, 196, 223, 229, 233, 260, 282, 284, 293, 296, 302, 377, 395, 397], "ζ = 1": [60, 60, 66, 66, 70, 87, 87, 98, 118, 135, 201, 206, 225, 225, 234, 269, 279, 279, 294, 294, 307, 386, 397, 397]}, "(ζ, ζ, 0)": {"ζ = 0": [0, 0, 0, 73, 73, 94, 112, 113, 127, 169, 184, 213, 219, 221, 223, 268, 276, 279, 289, 304, 304, 374, 384, 397], "ζ = 1/8*": [25, 29, 45, 73, 80, 90, 109, 113, 128, 165, 183, 207, 220, 221, 225, 263, 277, 283, 289, 301, 305, 372, 385, 396], "ζ = 1/4*": [44, 57, 69, 74, 80, 85, 106, 114, 123, 163, 183, 199, 219, 224, 228, 260, 279, 288, 290, 297, 303, 370, 388, 395], "ζ = 3/8*": [54, 60, 64, 72, 77, 81, 93, 112, 138, 169, 189, 194, 220, 226, 230, 264, 280, 285, 291, 294, 300, 374, 387, 398], "ζ = 1/2": [53, 54, 55, 64, 74, 79, 102, 105, 154, 165, 193, 194, 221, 226, 231, 269, 279, 281, 290, 292, 303, 377, 386, 401]}, "(0, 0, ζ)": {"ζ = 0": [0, 0, 0, 73, 73, 96, 112, 112, 127, 169, 184, 213, 219, 219, 227, 274, 276, 276, 289, 289, 310, 384, 384, 385], "ζ = 1/4*": [17, 17, 33, 74, 74, 92, 108, 108, 123, 169, 186, 208, 220, 220, 230, 273, 276, 276, 290, 290, 310, 385, 385, 385], "ζ = 1/2*": [36, 36, 63, 73, 73, 85, 100, 100, 115, 165, 192, 204, 223, 223, 233, 272, 277, 277, 292, 292, 309, 385, 390, 390], "ζ = 3/4*": [52, 52, 68, 68, 73, 92, 92, 92, 109, 150, 198, 205, 224, 224, 234, 270, 278, 278, 293, 293, 308, 386, 395, 395], "ζ = 1": [60, 60, 66, 66, 70, 87, 87, 98, 118, 135, 201, 206, 225, 225, 234, 269, 279, 279, 294, 294, 307, 386, 397, 397]}}, "density_of_states": {"bin_width_cm-1": 25, "percent_of_modes": [0, 2, 13, 12, 7, 3, 5, 7, 6, 7, 4, 17, 4, 0, 3, 9, 0]}, "mean_frequency_cm-1": 202, "mean_frequency_by_element_cm-1": {"Mg": 244, "Sn": 136, "Si": 336, "As": 164}, "debye_temperature_of_the_mean_frequency_K": 387, "widest_gap_cm-1": 56, "branch_groups": [{"branches": 15, "range_cm-1": [0, 234], "kinetic_energy_percent": {"As": 67, "Sn": 20}}, {"branches": 6, "range_cm-1": [252, 310], "kinetic_energy_percent": {"Mg": 75, "As": 24}}, {"branches": 3, "range_cm-1": [366, 401], "kinetic_energy_percent": {"Si": 81, "As": 18}}], "zero_point_energy_meV_per_atom": 37.6, "vibrational_free_energy_meV_per_atom": {"50 K": 37, "100 K": 33, "200 K": 16, "298 K": -12, "600 K": -139, "1000 K": -365}, "vibrational_entropy_J_per_K_mol_atoms": {"50 K": 3.8, "100 K": 10.7, "200 K": 22.7, "298 K": 31.3, "600 K": 47.8, "1000 K": 60.4}, "isochoric_heat_capacity_J_per_K_mol_atoms": {"50 K": 6.7, "100 K": 13.6, "200 K": 20.4, "298 K": 22.7, "600 K": 24.3, "1000 K": 24.7}, "isochoric_specific_heat_at_298_K_J_per_g_K": 0.366, "mean_on_site_force_constant_N_per_m": {"Mg": 94, "Sn": 171, "Si": 207, "As": 153}, "rms_displacement_along_one_axis_at_298_K_Å": {"Mg": 0.118, "Sn": 0.1, "Si": 0.094, "As": 0.101}, "rms_displacement_along_one_axis_at_0_K_Å": {"Mg": 0.061, "Sn": 0.039, "Si": 0.049, "As": 0.044}, "rms_displacement_by_axis_at_298_K_Å": {"Mg": {"c": 0.124, "perpendicular to c": 0.115}, "Sn": {"c": 0.097, "perpendicular to c": 0.101}, "Si": {"c": 0.092, "perpendicular to c": 0.095}, "As": {"c": 0.104, "perpendicular to c": 0.099}}}, "ground_state": {"method": "r²SCAN+rVV10", "program": "dft", "energy_above_hull_meV_per_atom": 3, "magnetic_order": "none"}, "notes_on_the_results": {"notes": ["The zone's boundary is listed only where a wave doubles the cell. The softest mode there has 54% of its kinetic energy on As and 35% on Sn."]}, "run_times": {"this_property": ["r²SCAN+rVV10 single point, 15 runs (8 atoms, 128 k-points): 9 to 25 s each on 4 vCPUs (AMD EPYC), summing to 4.7 min.", "r²SCAN+rVV10 single point, 44 runs (16 atoms, 64 k-points): 13 to 23 s each on 16 vCPUs, summing to 12 min.", "r²SCAN DFPT permittivity and Born charges with their ground state (8 atoms, 75 k-points, 7×7×7 k-mesh for the density and further k-points of its own for the field's response): 33 s on 16 vCPUs (AMD EPYC).", "phonopy, phonon spectrum and thermal properties from given force constants (8 atoms): 3 s on 4 vCPUs (AMD EPYC).", "phonopy, phonon density of states from given force constants (8 atoms): 2 s on 4 vCPUs (AMD EPYC).", "phonopy, phonon dispersion from given force constants (8 atoms): 2 s on 4 vCPUs (AMD EPYC).", "Together these used 3.6 vCPU-hours."]}}